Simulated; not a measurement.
{"material": "amorphous Al₂O₃", "defect": "Gd in place of Al", "method": "These results are calculated by density functional theory, in the hybrid HSE06 unless a key names another functional. The film is modelled by 6 periodic cells, with no surface, which were chosen from 8 for a low energy and a wide gap. First the learned potential PET-MAD-S 1.6 quenched them from the melt at about 60 K/ps, with springs to keep hot anions from pairing. r²SCAN then aged each by keeping whichever of over 100 local disturbances lowered it, and r²SCAN+rVV10 relaxed it to zero stress. Plain r²SCAN then relaxed its atoms once more. Each site is a random Al atom of a cell. The film only relaxes about the defect, and isn't melted or annealed with it, so an impurity that was there during growth may be bonded otherwise. Our plane-wave PAW DFT code relaxed each charge at fixed volume and spin, first in r²SCAN (500 eV) from distorted starts and from the neighbouring charges' structures, and then in HSE06 (450 eV) from the best of those, at the k-point (¼, ¼, ¼), with Γ too for the band edges. Spin–orbit coupling and zero-point motion are left out. Charged cells have Kumagai and Oba's correction, and vertical levels that of Gake et al., both in our own code, with the film's dielectric constants from perturbation theory in r²SCAN, at Γ in one to three of its cells.", "known_error": "In our tests, mostly on vacancies, H and main-group guests in oxides and nitrides, a site's thermodynamic level in HSE06 moved by 0.05 eV in VASP at the same structures (root mean square), by 0.2 in a cell four times as large, and by 0.2 with 60% more starts, which moved a mean of six sites by 0.1. Most hardly moved, and a few by 1 eV or more. Those starts moved HSE06's vertical levels by 0.4 eV, and formation energies in both HSE06 and r²SCAN by 0.2, apart from two sites in Si₃N₄. Where we compared them, HSE06's gaps of such cells lay from about 1.5 eV under measured ones (SiO₂ and AlN) to about 1 over (Nb₂O₅), so whether a level near an edge is in a real film's gap isn't settled.", "check_against_measurements": "In HSE06, eleven vertical levels in amorphous oxides were 0.9 eV from measured absorption, photoemission and detrapping energies (root mean square), which misses our bar of 0.6, though an absorption also has the attraction that these leave out. The error in a change was 1.2 eV, against 2.1 for predicting none. HSE06's thermodynamic levels in two silicate glasses failed against redox potentials in melts: under 80% of pairs were in order, and changes were worse than predicting none. A melt compensates each charge and these cells don't, and the errors follow the defect's charge, by about 1 eV for each unit.", "warnings": ["Where a relaxed state has an unpaired hole on the film's anions, its spin was only tried parallel to the 4f shell's."], "definitions": "A level is the Fermi level at which two relaxed charges are equal in energy, whatever barrier lies between them. A vertical level keeps the atoms of its first charge, and has no attraction between electron and hole. Each method's edges are its own highest filled and lowest empty levels of the same cell with nothing added. They can be tail states, and they and the film's own traps can lie on the miscoordinated atoms that a fast quench leaves. U is the level at which a charge gains an electron less that at which it loses one. It is given only at sites where every carrier is on or beside the defect, and the spin on the Gd changes in both steps with no bond between anions made or broken, so its mean needn't be the difference of the mean levels. A carrier counts as spread if under about half of it lies in a sphere of 15 atoms' volume. So small a cell can't hold a shallow, hydrogen-like state. A state with no unpaired electron is spin-restricted. Each method has its own state of each charge, which is the lowest that it found, except that one with a spread carrier has to be 0.7 eV lower to count, and one with a carrier trapped elsewhere 0.5 eV. Charges that weren't tried can be lower, as the film itself can trap further carriers. A bond is any contact within 0.45 Å of the covalent radii's sum that no third atom bridges at over 80°. Formation energies have the Fermi level at the method's own valence edge, and exchange atoms with hcp Gd and fcc Al. They leave out what the glass itself gained, where undoing the defect shows a gain. If the Gd held all the change, its formal valence would be the charge plus 3. An atom's spin or share is that in its Voronoi cell.", "charges_tried": ["+1", "0", "−1"], "site": "4 of 6", "place_angstrom": [5.69, 5.9, 3.45], "bonds_of_the_Al_that_was_there_in_r2scan": "O at 1.75, O at 1.75, O at 1.77, O at 1.81 Å", "the_host_cells_atoms_by_number_of_bonds_in_r2scan": {"Al": {"4": 21, "5": 19, "6": 4}, "O": {"2": 3, "3": 55, "4": 8}}, "structure_before_relaxing_made_from_the_r2scan_host": {"lattice_angstrom": [[10.424, -0.027, -0.093], [-0.027, 10.313, 0.183], [-0.093, 0.183, 10.787]], "positions_angstrom": {"Al1": [9.85, 7.89, 7.23], "Al2": [8.38, 10.27, 3.46], "Al3": [8.18, 6.14, 5.24], "Al4": [0.93, 5.05, 7.98], "Al5": [1.79, 2.8, 6.66], "Al6": [2.08, 7.62, 9.2], "Al7": [0.08, 8.21, 1.06], "Al8": [9.79, 3.28, 1.02], "Al9": [8.71, 2.98, 4.95], "Al10": [10.12, 2.55, 9.22], "Al11": [8.47, 6.77, 2.45], "Al12": [10.08, 0.54, 0.66], "Al13": [3.24, 4.98, 10.33], "Al14": [7.33, 9.26, 1.21], "Al15": [2.07, 2.69, 1.3], "Al16": [3.7, 8.1, 3.71], "Al17": [0.57, 10.31, 8.27], "Al18": [4.55, 8.71, 7.82], "Al19": [1.11, 3.77, 4.0], "Al20": [7.0, 4.53, 1.14], "Al21": [7.27, 2.22, 7.83], "Al22": [0.56, 6.94, 4.16], "Al23": [3.09, 0.66, 7.78], "Al24": [1.94, 8.87, 6.0], "Al25": [5.42, 0.74, 9.89], "Al26": [2.8, 9.81, 0.2], "Al27": [8.32, 0.25, 6.35], "Al28": [4.83, 7.76, 10.85], "Al29": [5.78, 5.76, 9.36], "Al30": [1.36, 9.85, 2.83], "Al31": [8.49, 5.01, 8.98], "Al32": [4.83, 2.98, 2.82], "Al33": [5.96, 4.3, 5.68], "Al34": [7.58, 2.14, 2.01], "Al35": [8.29, 9.9, 9.42], "Al36": [4.92, 10.07, 2.38], "Al37": [0.58, 5.84, 0.12], "Al38": [6.44, 8.54, 5.09], "Al39": [7.16, 7.53, 7.83], "Al40": [3.32, 6.19, 6.44], "Al41": [2.79, 5.4, 2.52], "Al42": [4.75, 3.17, 8.2], "Al43": [2.83, 1.24, 3.98], "O44": [5.56, 4.17, 3.92], "O45": [1.97, 10.01, 4.57], "O46": [4.52, 1.31, 3.33], "O47": [7.72, 4.46, 5.35], "O48": [6.88, 5.97, 2.14], "O49": [10.33, 3.52, 5.09], "O50": [4.58, 10.24, 8.76], "O51": [5.96, 8.41, 6.79], "O52": [3.22, 9.2, 2.4], "O53": [8.24, 1.85, 3.64], "O54": [3.39, 2.39, 7.51], "O55": [9.81, 0.73, 9.14], "O56": [4.82, 5.53, 5.99], "O57": [9.09, 9.28, 0.43], "O58": [5.7, 8.5, 1.32], "O59": [8.51, 8.28, 8.72], "O60": [3.24, 8.37, 10.4], "O61": [0.69, 3.5, 2.28], "O62": [7.19, 5.14, 10.3], "O63": [3.4, 7.29, 7.88], "O64": [0.7, 7.7, 10.39], "O65": [2.95, 3.34, 10.73], "O66": [8.33, 1.98, 6.3], "O67": [3.35, 9.64, 6.79], "O68": [8.52, 3.22, 8.68], "O69": [0.81, 8.07, 2.81], "O70": [9.85, 5.92, 7.98], "O71": [3.28, 3.71, 2.51], "O72": [7.43, 0.41, 7.87], "O73": [9.67, 6.57, 1.18], "O74": [8.33, 7.39, 6.39], "O75": [7.07, 5.76, 8.03], "O76": [0.75, 3.31, 8.11], "O77": [4.43, 4.73, 8.86], "O78": [4.77, 5.8, 0.14], "O79": [2.07, 4.93, 6.65], "O80": [6.86, 10.19, 10.44], "O81": [9.73, 9.74, 6.96], "O82": [2.08, 0.24, 9.22], "O83": [9.32, 6.28, 3.92], "O84": [8.41, 3.87, 1.92], "O85": [2.13, 5.55, 0.95], "O86": [8.74, 1.76, 0.73], "O87": [8.11, 8.49, 2.66], "O88": [1.13, 9.77, 0.95], "O89": [5.97, 3.09, 6.9], "O90": [7.7, 9.79, 5.05], "O91": [1.84, 5.76, 9.33], "O92": [1.09, 8.53, 7.98], "O93": [2.3, 2.68, 4.87], "O94": [6.9, 0.36, 2.12], "O95": [0.58, 2.12, 0.19], "O96": [2.08, 1.26, 2.37], "O97": [9.89, 4.59, 10.34], "O98": [0.5, 7.74, 5.73], "O99": [5.18, 9.02, 3.98], "O100": [2.96, 7.53, 5.2], "O101": [1.43, 1.04, 6.93], "O102": [5.89, 2.27, 9.2], "O103": [5.72, 7.63, 9.23], "O104": [1.58, 5.5, 3.81], "O105": [10.02, 0.15, 2.51], "O106": [4.37, 0.39, 0.47], "O107": [6.69, 6.85, 4.54], "O108": [6.06, 3.04, 1.57], "O109": [4.11, 6.49, 2.99], "Gd110": [5.69, 5.9, 3.45]}}, "gap_in_hse06_ev": 5.44, "gap_in_r2scan_ev": 4.34, "levels": [{"charges": "+1/0", "above_valence_edge_in_hse06_ev": 0.48, "below_conduction_edge_in_hse06_ev": 4.95, "above_valence_edge_in_r2scan_ev": -0.32, "notes_on_hse06": ["Here a carrier lies mainly on the film's atoms beyond the defect's first neighbours at charge +1, in a trap that the film has anyway or that the defect made."]}, {"charges": "0/−1", "above_valence_edge_in_hse06_ev": 5.48, "below_conduction_edge_in_hse06_ev": -0.05, "above_valence_edge_in_r2scan_ev": 4.56, "notes_on_hse06": ["Here it lies above the conduction edge, so charge −1 is at best metastable.", "Here a carrier lies mainly on the film's atoms beyond the defect's first neighbours at charge −1, in a trap that the film has anyway or that the defect made."]}], "states_in_hse06": [{"charge": "+1", "unpaired_electrons": 8, "carriers": "some trapped elsewhere in the film", "lowest_of_the_charges_tried_at_fermi_levels": "below 0.48 eV", "formation_energy_in_r2scan_ev": 0.43, "correction_included_in_hse06_ev": 0.49, "bonds_of_the_added_Gd": "O at 2.10, O at 2.13, O at 2.19, O at 2.29, O at 2.46, O at 2.91 Å", "atoms_with_most_spin": [{"atom": "Gd110", "spin": 6.98}, {"atom": "O65", "spin": 0.8, "from_the_added_atom_angstrom": 4.9, "bonds": "Al at 1.82, Al at 1.85 Å"}, {"atom": "O71", "spin": 0.19, "from_the_added_atom_angstrom": 3.3, "bonds": "Al at 1.80, Al at 1.85, Al at 1.97 Å"}], "other_minima": [{"uncorrected_energy_over_this_in_hse06_ev": 0.46, "unpaired_electrons": 8}], "unpaired_electrons_tried_in_either_method": [8], "starts": {"HSE06": 3, "r²SCAN": 9}, "largest_force_ev_per_angstrom": 0.01, "relaxed_positions_of_atoms_that_moved_over_0.15_angstrom": {"Al15": [1.97, 2.68, 1.42], "Al16": [3.3, 8.31, 3.66], "Al37": [0.46, 5.84, 0.0], "Al38": [6.33, 8.65, 5.08], "Al41": [2.49, 5.42, 2.44], "O44": [5.46, 3.84, 4.03], "O45": [2.14, 9.84, 4.49], "O48": [7.0, 6.02, 2.02], "O52": [3.16, 9.35, 2.2], "O56": [4.83, 5.57, 5.81], "O65": [3.09, 3.33, 10.93], "O71": [3.33, 3.78, 2.34], "O85": [1.95, 5.35, 0.82], "O99": [5.0, 8.91, 3.93], "O107": [6.86, 7.08, 4.54], "O109": [3.5, 6.78, 2.72], "Gd110": [5.36, 6.06, 3.46]}}, {"charge": "0", "unpaired_electrons": 7, "carriers": "on or beside the defect", "lowest_of_the_charges_tried_at_fermi_levels": "above 0.48 eV", "formation_energy_in_r2scan_ev": 0.11, "bonds_of_the_added_Gd": "O at 2.12, O at 2.13, O at 2.20, O at 2.29, O at 2.42, O at 3.04, O at 3.07 Å", "atoms_with_most_spin": [{"atom": "Gd110", "spin": 6.98}], "unpaired_electrons_tried_in_either_method": [7], "starts": {"HSE06": 1, "r²SCAN": 9}, "largest_force_ev_per_angstrom": 0.007, "relaxed_positions_of_atoms_that_moved_over_0.15_angstrom": {"Al16": [3.32, 8.32, 3.68], "Al38": [6.33, 8.64, 5.07], "Al41": [2.5, 5.43, 2.46], "O44": [5.57, 3.77, 4.07], "O45": [2.14, 9.86, 4.48], "O48": [6.99, 6.02, 2.02], "O52": [3.15, 9.35, 2.21], "O56": [4.83, 5.53, 5.8], "O85": [1.98, 5.4, 0.85], "O99": [5.0, 8.95, 3.94], "O107": [6.82, 7.06, 4.54], "O109": [3.52, 6.8, 2.75], "Gd110": [5.34, 5.97, 3.48]}}, {"charge": "−1", "unpaired_electrons": 8, "carriers": "some trapped elsewhere in the film", "formation_energy_in_r2scan_ev": 4.67, "correction_included_in_hse06_ev": 0.02, "bonds_of_the_added_Gd": "O at 2.15, O at 2.16, O at 2.24, O at 2.36, O at 2.54 Å", "atoms_with_most_spin": [{"atom": "Gd110", "spin": 7.3}, {"atom": "Al20", "spin": 0.24, "from_the_added_atom_angstrom": 2.9, "bonds": "O at 1.75, O at 1.77, O at 1.78, O at 1.89 Å"}], "unpaired_electrons_tried_in_either_method": [8], "starts": {"HSE06": 2, "r²SCAN": 11}, "largest_force_ev_per_angstrom": 0.032, "relaxed_positions_of_atoms_that_moved_over_0.15_angstrom": {"Al16": [3.38, 8.29, 3.66], "Al41": [2.52, 5.41, 2.46], "O44": [5.52, 3.67, 4.11], "O45": [2.14, 9.9, 4.49], "O48": [7.08, 6.17, 1.87], "O52": [3.17, 9.35, 2.22], "O56": [4.83, 5.54, 5.79], "O62": [7.1, 4.99, 10.3], "O85": [1.98, 5.38, 0.85], "O99": [5.02, 8.98, 3.94], "O107": [6.87, 7.04, 4.48], "O108": [6.05, 2.86, 1.45], "O109": [3.54, 6.77, 2.73], "Gd110": [5.41, 5.91, 3.35]}}]}